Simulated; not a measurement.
{"formula": "Ba6ZnCo5Si6O24", "space_group": "P1", "property": "refractive index and optical absorption", "method": {"name": "r²SCAN+U by independent particles, moved to HSE06's gap, without excitons, local fields, phonons or spin–orbit coupling", "program": "dft", "known_error": "We have no test on magnets, and in our tests on 54 other crystals with direct gaps over 1.2 eV, it missed the refractive index measured below the gap by 3% on average."}, "notes": ["In a magnet one shift for all transitions is crude, and those within an ion's own shell, which colour many such crystals, are missing.", "The onsets share the error of HSE06's gap. In our tests on 44 magnetic insulators of 3d metals, HSE06 missed the measured gap, mostly an edge of absorption, by 0.7 eV on average, and was usually too wide.", "The remaining notes are on the crystal's structure and ground state.", "In our tests on oxides, the gap in r²SCAN with a U missed measured ones by 0.5 eV on average, and was about as often too wide as too narrow.", "r²SCAN+U can choose the wrong magnetic order, or give one to a crystal that really has none."], "caution": "The crystal's structure or ground state is in some doubt; see the notes after the results.", "values": {"refractive_index_at_long_wavelengths": 1.73, "electronic_permittivity": 3.01, "refractive_index_at_589_nm": 1.76, "refractive_index_at_589_nm_by_polarisation": {"along a": 1.75, "nearly perpendicular to the ab plane": 1.76, "at 9° from b": 1.76}, "birefringence_at_long_wavelengths": 0.012, "birefringence_at_589_nm": 0.013, "abbe_number": 46, "onset_of_direct_absorption_at_1_per_μm_eV": 4.7, "onset_above_band_gap_eV": 0.27, "onset_of_direct_absorption_at_10_per_μm_eV": 6.18, "direct_absorption_at_589_nm_per_μm": 0, "efficiency_of_an_ideal_solar_cell_0.5_μm_thick_by_direct_absorption_percent": 0.0}, "structure": {"cell": {"a": 8.691, "b": 9.121, "c": 9.127, "alpha": 60.12, "beta": 89.98, "gamma": 90}, "sites": [["Ba", "1a", 0, 0, 0], ["Ba", "1a", 0.005, 0.3318, 0.3386], ["Ba", "1a", 0.0369, 0.6652, 0.6716], ["Ba", "1a", 0.5002, 0.332, 0.3358], ["Ba", "1a", 0.505, -0.0009, 0.0047], ["Ba", "1a", 0.5365, 0.6626, 0.6725], ["Zn", "1a", 0.3146, 0.3355, 0.9891], ["Co", "1a", 0.3155, 0.679, 0.3422], ["Co", "1a", 0.3171, 0.9796, 0.6835], ["Co", "1a", 0.8142, 0.3507, 0.6583], ["Co", "1a", 0.8163, 0.6527, 0.9999], ["Co", "1a", 0.8166, 0.993, 0.3568], ["Si", "1a", 0.2125, 0.0061, 0.3427], ["Si", "1a", 0.2133, 0.651, 0.0124], ["Si", "1a", 0.2144, 0.3363, 0.6595], ["Si", "1a", 0.7142, 0.3235, 1.0017], ["Si", "1a", 0.713, 0.6786, 0.3301], ["Si", "1a", 0.7122, 0.9928, 0.6851], ["O", "1a", 0.0346, 0.3847, 0.6042], ["O", "1a", 0.0348, 0.5921, 0.0194], ["O", "1a", 0.0352, 0.0115, 0.3995], ["O", "1a", 0.2267, 0.8569, 0.9108], ["O", "1a", 0.2235, 0.9058, 0.2366], ["O", "1a", 0.2304, 0.2321, 0.8652], ["O", "1a", 0.2734, 0.2232, 0.5771], ["O", "1a", 0.2699, 0.202, 0.2293], ["O", "1a", 0.272, 0.5695, 0.2074], ["O", "1a", 0.3061, 0.5767, 0.9074], ["O", "1a", 0.3063, 0.5156, 0.5847], ["O", "1a", 0.3095, 0.9017, 0.5184], ["O", "1a", 0.5346, 0.7378, 0.3242], ["O", "1a", 0.535, 0.9341, 0.746], ["O", "1a", 0.5348, 0.3152, 0.9537], ["O", "1a", 0.7248, 0.0979, 0.4792], ["O", "1a", 0.7291, 0.4239, 0.1075], ["O", "1a", 0.7262, 0.4726, 0.43], ["O", "1a", 0.7657, 0.1082, 0.767], ["O", "1a", 0.7752, 0.129, 0.1128], ["O", "1a", 0.7714, 0.7617, 0.1347], ["O", "1a", 0.8075, 0.7499, 0.4364], ["O", "1a", 0.8054, 0.4304, 0.8221], ["O", "1a", 0.8115, 0.8183, 0.7578]], "relaxed_in": "r²SCAN+U (U = 2.3 eV on Co)", "starting_structure": "a calculated one from the Alexandria database"}, "ground_state": {"method": "r²SCAN+U", "program": "dft", "energy_above_hull_meV_per_atom": 16, "magnetic_order": "ferrimagnetic", "kind_of_order_is_decided_in_this_method": false}, "notes_on_the_results": {"notes": ["Every transition is moved up by 0.86 eV, which makes the least direct gap 4.43 eV, as in HSE06. That is also its band gap.", "The transition across r²SCAN+U's least direct gap, at Γ, is forbidden or nearly so: its Kane energy 2|p|²/m is under 0.01 eV. The first transition at that point whose mean Kane energy is 1 eV or more lies 2.36 eV higher.", "The polarisations' onsets lie close together: their spread, from where one reaches 1 per μm to where all do, is 0.02 eV.", "Up to 11 eV, the mean ε₂, smoothed by 0.1 eV, has peaks of 0.35 at 5.1 eV and 2.9 at 10.3 eV.", "The remaining notes are on the crystal's structure and ground state.", "The magnetic order is undecided, since the lowest states are too close to rank with confidence."]}, "run_times": {"this_property": ["HSE06 single point with band energies (42 atoms, 8 k-points, bands at 4 k-points, spin-polarised): 5.1 min on 16 vCPUs (Intel Xeon).", "r²SCAN+U single point with independent-particle optics (42 atoms, 64 k-points, 350 bands, k·p interpolation between the k-points, spin-polarised): 5.2 min on 16 vCPUs (AMD EPYC).", "r²SCAN+U single point with independent-particle optics (42 atoms, 64 k-points, 1 k-point for the optics, 129 empty bands, spin-polarised): 16 min on 16 vCPUs (Intel Xeon).", "Together these used 7.1 vCPU-hours."]}}